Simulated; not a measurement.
{"formula": "ZrPd6Ag", "space_group": "P4/mmm", "property": "orbital make-up of the electronic states", "method": {"name": "r²SCAN, with Löwdin's projections of the states", "program": "our DFT code", "known_error": "In our tests on 61 crystals, our DFT code and VASP agreed within 0.05 eV on a centre and 1 point on a share nine times in ten, but another choice of orbitals often changes a share by 10 to 60% of itself, and typically moves a centre by 0.1 eV, or by 0.3 for an early metal's d and 0.7 for a metal's p."}, "notes": ["Our DFT code projects the states on free atoms' orbitals, made orthogonal by Löwdin's method, and our own script averages over energy, so counts and shares are approximate.", "A shell's centre is the mean energy of the middle 80% of its filled states, over all its element's atoms, and its marks are the means around their 10% and 90% points. Its count includes its share of the bonds, so a formally empty shell has one too.", "Energies are from the Fermi level, and states are counted down to −12 eV, or −17 for Zr 4d. A shell may have gaps between its marks, so its centre is a mean and needn't be a level. Weight in a distant band can pull a mark far out, and the centre too.", "Densities of states are of both spins, and are converged to about 5%, except beside narrow peaks and in dips. Those at the Fermi level are averaged over about 0.1 eV, so beside a steep edge they take in its tail.", "The rest of the states lies in shells that aren't named, such as most elements' outer s, or in no orbital, as between the atoms. Most metals' empty p shells aren't projected on, so their neighbours' counts and shares take in part of that weight."], "caution": "The crystal's structure or ground state is in some doubt; see the notes after the results.", "structure": {"cell": {"a": 3.977, "c": 7.98}, "sites": [["Zr", "1a", 0, 0, 0], ["Pd", "1c", 0.5, 0.5, 0], ["Pd", "1d", 0.5, 0.5, 0.5], ["Pd", "4i", 0, 0.5, 0.2466], ["Ag", "1b", 0, 0, 0.5]], "relaxed_in": "r²SCAN", "starting_structure": "a calculated one from the Alexandria database"}, "values": {"filled_shells": {"Zr 4d": {"electrons_per_atom": 2.7, "centre_eV": -3.04, "lower_mark_eV": -4.9, "upper_mark_eV": -0.7}, "Pd 4d": {"electrons_per_atom": 9.3, "centre_eV": -2.58, "lower_mark_eV": -4.6, "upper_mark_eV": -0.8}, "Ag 4d": {"electrons_per_atom": 9.8, "centre_eV": -4.19, "lower_mark_eV": -5.1, "upper_mark_eV": -1.9}}, "states_at_the_fermi_level_per_eV_per_atom": 0.77, "mean_states_per_eV_per_atom_in_ranges_from_the_fermi_level": {"−1.5 to 0 eV": 1.35, "−0.3 to 0 eV": 1.1, "0 to 0.3 eV": 0.47, "0 to 1.5 eV": 0.24}, "shares_at_the_fermi_level_percent": {"Pd 4d": 70, "Zr 4d": 10, "Ag 4d": 2, "the rest": 18}, "states_at_the_fermi_level_per_eV_per_atom_of_its_element": {"Zr 4d": 0.62, "Pd 4d": 0.72, "Ag 4d": 0.13}}, "ground_state": {"method": "r²SCAN", "program": "our DFT code", "energy_above_hull_meV_per_atom": 17, "magnetic_order": "none"}, "notes_on_the_results": {"notes": ["Within 1.5 eV of the Fermi level the density of states, per eV and atom and averaged over about 0.1 eV, is highest (2.08) at the lower end of that range. Within 1.5 eV of the Fermi level it is lowest (0.12) at +1.20 eV.", "The remaining notes are on the crystal's structure and ground state.", "Another structure of this formula, one built by analogy with a form of ZrPd₆Cu, in space group P4/mmm too but with its atoms arranged differently, lies 8 meV per atom below the crystal."]}, "run_times": {"this_property": ["Our DFT code, r²SCAN single point with density of states (8 atoms, 405 k-points, 2,601-point k-mesh for the density of states): 15 s on 16 vCPUs (AMD EPYC)."]}}